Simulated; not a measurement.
{"formula": "KRaUO4", "space_group": "I4mm", "property": "relaxed structure and formation energy", "method": {"name": "r²SCAN+U (U = 1 eV on uranium)", "program": "dft", "known_error": "On oxides and halides of Ce and uranium in our tests, it missed measured formation enthalpies by 0.04 eV per atom on average."}, "notes": ["DFT took every step of the relaxation. No distortion of lower symmetry was looked for, except any that an order of spins or orbitals brings, so the crystal may be unstable against one.", "The values with spin–orbit coupling rest on a further run, with no atom moved and the spins started along c. All the others leave it out.", "The hull is built from a list of measured and predicted phases of these elements, in the same method. Most of those were relaxed by a learned potential and then loosely by DFT, which in a few left the potential's cell as it was.", "The energies of the metals with a U, and of O₂, F₂ and Cl₂, each have a shift that is fitted to measured formation enthalpies.", "A label such as O1 counts that element's sites, in the structure's order.", "The formation energy is relative to bcc K, bcc Ra, uranium's fitted energy and O₂'s fitted energy.", "Our list of phases has no other structure of this formula, so none was compared.", "Nearly all the compounds of Ra from which the hull is built are copies of like elements' compounds, so a missing competing phase is likelier than usual.", "The moments on uranium are the spins alone, without the orbital moment, which opposes the spin and is usually as large or larger. The real moments on uranium, and their order, may be quite different, or they may vanish.", "Radium and uranium have no stable isotopes, so this crystal is radioactive.", "Its gap is called direct or indirect in the zone of the magnetic cell, which is twice as large as the crystal's primitive cell and folds its bands.", "The formation energy isn't corrected for spin–orbit coupling.", "In our tests on UO₂, CeO₂ and CeF₃, the gap in r²SCAN+U was about 1 to 3 eV too narrow (against the measured gaps in Chen and Kaltsoyannis, J. Phys. Chem. C 126, 11426, 2022; Lukens et al., Chemical Science, 2023; and Itoh et al., Journal of Luminescence, 2009).", "With spin–orbit coupling a gap in r²SCAN+U is usually too narrow, so it needn't be nearer the real one than the gap without.", "r²SCAN+U can choose the wrong magnetic order, or give one to a crystal that really has none."], "caution": "Some of these results are doubtful; see the notes after them.", "structure": {"cell": {"a": 4.407, "c": 13.599}, "sites": [["K", "2a", 0, 0, 0], ["Ra", "2a", 0, 0, 0.2983], ["U", "2a", 0, 0, 0.6433], ["O", "2a", 0, 0, 0.4937], ["O", "2a", 0, 0, 0.7971], ["O", "4b", 0, 0.5, 0.1523]], "relaxed_in": "r²SCAN+U (U = 1 eV on uranium)", "before_relaxation": {"source": "a guess, made by putting other elements into another crystal's structure, with its cell estimated from like compounds, by learned potentials and a fit to DFT's volumes", "space_group": "I4mm", "cell": {"a": 4.43, "c": 13.513}, "sites": [["K", "2a", 0, 0, 0], ["Ra", "2a", 0, 0, 0.2988], ["U", "2a", 0, 0, 0.6448], ["O", "2a", 0, 0, 0.4914], ["O", "2a", 0, 0, 0.8007], ["O", "4b", 0, 0.5, 0.1557]]}}, "values": {"formation_energy_eV_per_atom": -3.105, "energy_above_hull_meV_per_atom": 0, "band_gap_eV": 2.38, "gap_is_direct": false, "least_direct_gap_eV": 2.41, "density_g_per_cm3": 7.13, "volume_Å3_per_atom": 18.86, "magnetic_order": "antiferromagnetic", "kind_of_order_is_decided_in_this_method": true, "net_moment_μB_per_formula_unit": 0.0, "band_gap_with_spin_orbit_eV": 1.97, "dimensions_of_bonding": 3, "is_polar": true, "nearest_neighbours_Å": {"U–O": 2.03, "Ra–O": 2.66, "K–O": 2.76}, "neighbours": {"K": "9 O (1 at 2.76, 4 at 3.02 and 4 at 3.12 Å)", "Ra": "9 O (1 at 2.66, 4 at 2.97 and 4 at 3.12 Å)", "U": "6 O (1 at 2.03, 1 at 2.09 and 4 at 2.21 Å) [UO₆ octahedron, angles 87 to 93°]", "O1": "1 U at 2.03 Å, 1 Ra at 2.66 Å and 4 K at 3.12 Å", "O2": "1 U at 2.09 Å, 1 K at 2.76 Å and 4 Ra at 3.12 Å", "O3": "2 U at 2.21 Å (174° apart), 2 Ra at 2.97 Å and 2 K at 3.02 Å"}, "shortest_distances_of_other_pairs_Å": {"K–U": 3.67, "Ra–U": 3.76}, "lowest_mixture_of_other_formulas": [{"formula": "K2RaU2O7", "space_group": "I4/mmm", "share_of_atoms": 0.571, "formation_energy_eV_per_atom": -3.137, "structure_is_by_analogy": true}, {"formula": "K3Ra2UO6", "space_group": "C2/m", "share_of_atoms": 0.191, "formation_energy_eV_per_atom": -2.629, "structure_is_by_analogy": true}, {"formula": "Ra17U11O42", "space_group": "P-1", "share_of_atoms": 0.139, "formation_energy_eV_per_atom": -3.324, "structure_is_by_analogy": true}, {"formula": "Ra3UO6", "space_group": "P2_1/c", "share_of_atoms": 0.099, "formation_energy_eV_per_atom": -3.179, "structure_is_by_analogy": true}], "energy_above_that_mixture_meV_per_atom": -35}, "notes_on_the_results": {"notes": ["Through its 9 O, Ra shares faces with 4 Ra and 4 U, and corners with 4 Ra and 1 U. Through its 6 O, U shares faces with 4 Ra, and corners with 1 Ra and 4 U (U–O–U 174°). That count leaves out K.", "The relaxed crystal is itself among the listed phases, one built by analogy with a form of KBaUO₄.", "Occupations of the f shells' natural orbitals, out of 1 for each spin, with U = 1 eV on uranium: U, majority 1.00, 0.32, 0.19 × 2, 0.09 × 2, 0.06 and minority 0.25, 0.15 × 2, 0.08 × 2, 0.06, 0.00. These 5f orbitals are found without spin–orbit coupling, which would mix them, so the real states are combinations of them.", "The electrons with a U may settle in several states, and this is the lowest that a search found in this cell."]}, "run_times": {"relaxation_and_ground_state": ["r²SCAN+U single point, 12 runs: from 9 s (7 atoms, 75 k-points, light settings) to 67 s (14 atoms, 32 k-points, spin-polarised, light settings) on 4 vCPUs, summing to 5.8 min.", "r²SCAN+U single point (14 atoms, 144 k-points, spin-polarised): 20 s on 16 vCPUs (AMD EPYC).", "r²SCAN+U search for the lowest filling of the orbitals, 2 runs (spin-polarised, light settings): 24 s (14 atoms, 3×3×3 k-mesh) and 80 s (7 atoms, 32 k-points) on 4 vCPUs (Intel Xeon).", "r²SCAN+U relaxation (7 atoms, 75 k-points, spin-polarised, 10 steps): 72 s on 4 vCPUs (AMD EPYC).", "r²SCAN+U single point with band energies, 2 runs (14 atoms, 144 k-points, spin-polarised): 29 s (bands at 23 k-points) and 35 s (bands at 63 k-points) on 16 vCPUs (AMD EPYC).", "r²SCAN+U single point with band energies (14 atoms, 36 k-points, bands at 11 k-points, spin-polarised): 2.4 min on 4 vCPUs (Intel Xeon).", "r²SCAN+U+SOC single point with band energies, 2 runs (14 atoms, 36 k-points): 54 s (bands at 11 k-points) and 15 min (with a search for the band edges over many further k-points) on 16 vCPUs.", "Together these used 5.3 vCPU-hours."]}}